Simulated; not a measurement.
{"formula": "La3Au4In2", "space_group": "C2/m", "property": "relaxed structure and formation energy", "method": {"name": "r²SCAN", "program": "our DFT code", "known_error": "On alloys and other crystals with few anions or none in our tests, it missed measured formation enthalpies by 0.05 eV per atom and volumes by 1.5% on average. Its competing phases and elements may have used any of our builds. Put on one zero, their energies agreed within 0.13 meV per atom in nine of ten, but about one magnetic run in fifty ended in another state."}, "notes": ["A learned potential took the relaxation's first steps, and DFT finished it. No distortion of lower symmetry was looked for, except any that an order of spins or orbitals brings, so the crystal may be unstable against one.", "The values with spin–orbit coupling rest on a further run, with no atom moved. All the others leave it out. In our tests on six compounds, our DFT code and VASP differed by 0.01 eV per atom on average in the coupling's effect on the formation energy.", "The hull is built from a list of measured and predicted phases of these elements, in the same method. Most of those were relaxed by a learned potential and then loosely by DFT, which in a few left the potential's cell as it was.", "In our tests the cohesive energies of 22 transition metals missed by 0.4 eV per atom on average, and a compound carries its elements' errors in proportion.", "The states at the Fermi level are averaged over about 0.1 eV.", "A label such as La1 counts that element's sites, in the structure's order.", "The formation energy is relative to double hcp La, fcc Au and tetragonal In.", "Our list of phases has no other structure of this formula, so none was compared."], "structure": {"cell": {"a": 11.553, "b": 4.753, "c": 9.146, "beta": 115.5}, "sites": [["La", "2a", 0, 0, 0], ["La", "4i", 0.3572, 0, 0.3113], ["Au", "4i", 0.0782, 0, 0.4102], ["Au", "4i", 0.2806, 0, 0.9386], ["In", "4i", 0.3477, 0, 0.6794]], "relaxed_in": "r²SCAN", "before_relaxation": {"source": "a calculated one from the Alexandria database", "space_group": "C2/m", "cell": {"a": 11.537, "b": 4.809, "c": 9.192, "beta": 116.33}, "sites": [["La", "2a", 0, 0, 0], ["La", "4i", 0.3563, 0, 0.3126], ["Au", "4i", 0.0746, 0, 0.4065], ["Au", "4i", 0.2799, 0, 0.939], ["In", "4i", 0.3494, 0, 0.6817]]}}, "values": {"formation_energy_eV_per_atom": -0.849, "energy_above_hull_meV_per_atom": 22, "cohesive_energy_eV_per_atom": 4.21, "band_gap_eV": 0.0, "states_at_fermi_level_per_eV_per_atom": 0.65, "unenhanced_sommerfeld_coefficient_mJ_per_K2_per_mol_of_atoms": 1.53, "density_g_per_cm3": 10.51, "volume_Å3_per_atom": 25.19, "magnetic_order": "none", "formation_energy_with_spin_orbit_eV_per_atom": -0.872, "band_gap_with_spin_orbit_eV": 0.0, "states_at_fermi_level_with_spin_orbit_per_eV_per_atom": 0.62, "dimensions_of_bonding": 3, "is_polar": false, "nearest_neighbours_Å": {"Au–In": 2.77, "La–Au": 3.13}, "neighbours": {"La1": "8 Au (4 at 3.34, 2 at 3.46 and 2 at 3.52 Å), 4 In at 3.59 Å and 2 La at 3.88 Å", "La2": "8 Au at 3.13 to 3.70 Å, 4 In (1 at 3.37, 2 at 3.38 and 1 at 3.42 Å) and 2 La at 3.60 and 3.88 Å", "Au1": "3 In (2 at 2.77 and 1 at 3.03 Å), 1 Au at 2.92 Å and 6 La at 3.32 to 3.70 Å", "Au2": "1 In at 2.79 Å, 2 Au at 2.84 Å and 6 La at 3.13 to 3.52 Å", "In": "4 Au (2 at 2.77, 1 at 2.79 and 1 at 3.03 Å) and 6 La at 3.37 to 3.59 Å"}, "shortest_distances_of_other_pairs_Å": {"In–In": 3.89}, "lowest_mixture_of_other_formulas": [{"formula": "LaAuIn", "space_group": "P-62m", "share_of_atoms": 0.667, "formation_energy_eV_per_atom": -0.866, "structure_is_from": "the Materials Project"}, {"formula": "LaAu2", "space_group": "Imma", "share_of_atoms": 0.333, "formation_energy_eV_per_atom": -0.883, "structure_is_from": "the Materials Project"}], "energy_above_that_mixture_meV_per_atom": 22}, "notes_on_the_results": {"notes": ["The relaxed crystal is itself among the listed phases, one from Alexandria.", "No lower state came from starting with parallel or opposed spins."]}, "run_times": {"relaxation_and_ground_state": ["The learned potential PET-MAD, first guess at the structure, which DFT may not use (9 atoms): 12 s on 4 vCPUs (AMD EPYC).", "Our DFT code, r²SCAN single point, 4 runs (9 atoms): from 16 s (180 k-points, light settings) to 18 s (50 k-points, spin-polarised) on 4 vCPUs (AMD EPYC), summing to 68 s.", "Our DFT code, r²SCAN single point, 9 runs: from 11 s (9 atoms, 180 k-points, spin-polarised, light settings) to 25 s (18 atoms, 96 k-points, spin-polarised, light settings) on 16 vCPUs (AMD EPYC), summing to 2.2 min.", "Our DFT code, r²SCAN relaxation (9 atoms, 192 k-points, 6 steps): 14 s on 16 vCPUs (AMD EPYC).", "Our DFT code, r²SCAN single point with band energies (9 atoms, 192 k-points, bands at 298 k-points): 19 s on 16 vCPUs (AMD EPYC).", "Our DFT code, r²SCAN single point with density of states (9 atoms, 100 k-points, 800-point k-mesh for the density of states): 11 s on 16 vCPUs (AMD EPYC).", "Our DFT code, r²SCAN+SOC single point with density of states (9 atoms, 100 k-points, 800-point k-mesh for the density of states): 45 s on 16 vCPUs (Intel Xeon).", "Together these used 65 vCPU-minutes."]}}